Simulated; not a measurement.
{"formula": "C6H14Cr3N2O10", "space_group": "P-1", "property": "orbital make-up of the electronic states", "method": {"name": "r²SCAN+U+rVV10 (U = 1 eV on Cr), with Löwdin's projections of the states", "program": "our DFT code", "known_error": "In our tests on eleven compounds of Cr to Ni, VASP's U, which acts on other orbitals than our DFT code's, gave the d states 1 to 9 points more of the valence edge, in one made the lowest empty state another band's, and moved the d states' centre up by up to 0.4 eV and the anion's p down by up to 0.6 in the five where those were compared, while another choice of orbitals often changes a share by 10 to 60% of itself."}, "notes": ["Our DFT code projects the states on free atoms' orbitals, made orthogonal by Löwdin's method, and our own script averages over energy, so counts and shares are approximate.", "A shell's centre is the mean energy of the middle 80% of its filled states, over all its element's atoms, and its marks are the means around their 10% and 90% points. Its count includes its share of the bonds, so a formally empty shell has one too.", "Energies are from the valence-band top, and states are counted down to −12 eV. A shell may have gaps between its marks, so its centre is a mean and needn't be a level. Weight in a distant band can pull a mark far out, and the centre too.", "The U lowers the filled states of the shell that it acts on and raises the empty ones, so these figures depend on its size.", "The shares of the highest filled and the lowest empty state are means over any states that are degenerate with them. Those within 0.3 eV can differ, since a flatter band nearby can outweigh that state.", "The rest of the states lies in shells that aren't named, such as most elements' outer s, or in no orbital, as between the atoms. Most metals' empty p shells aren't projected on, so their neighbours' counts and shares take in part of that weight.", "The remaining notes are on the crystal's structure and ground state.", "In our tests on oxides, the gap in r²SCAN with a U missed measured ones by 0.5 eV on average, and was about as often too wide as too narrow."], "caution": "Some of these results are doubtful; see the notes after them.", "values": {"filled_shells": {"N 2p": {"electrons_per_atom": 3.4, "centre_eV": -6.72, "lower_mark_eV": -11.0, "upper_mark_eV": -2.6}, "H 1s": {"electrons_per_atom": 0.7, "centre_eV": -5.07, "lower_mark_eV": -9.9, "upper_mark_eV": -2.1}, "Cr 3d": {"electrons_per_atom": 3.9, "centre_eV": -3.56, "lower_mark_eV": -4.8, "upper_mark_eV": -2.4}, "C 2p": {"electrons_per_atom": 2.9, "centre_eV": -4.55, "lower_mark_eV": -8.3, "upper_mark_eV": -2.1}, "O 2p": {"electrons_per_atom": 4.6, "centre_eV": -2.09, "lower_mark_eV": -4.3, "upper_mark_eV": -0.3}}, "shares_within_0.3_eV_of_the_valence_band_top_percent": {"O 2p": 98, "C 2p": 1, "the rest": 1}, "shares_within_0.3_eV_of_the_conduction_band_bottom_percent": {"Cr 3d": 56, "O 2p": 39, "the rest": 5}, "shares_of_the_highest_filled_state_percent": {"O 2p": 98, "C 2p": 1, "the rest": 1}, "shares_of_the_lowest_empty_state_percent": {"Cr 3d": 56, "O 2p": 39, "the rest": 5}}, "structure": {"cell": {"a": 7.318, "b": 9.456, "c": 10.036, "alpha": 87.76, "beta": 68.24, "gamma": 82.69}, "sites": [["N", "2i", 0.0526, 0.2787, 0.1515], ["N", "2i", 0.1618, 0.1159, 0.316], ["H", "2i", 0.0516, 0.0842, 0.0584], ["H", "2i", -0.0169, 0.2445, 0.4956], ["H", "2i", -0.0023, 0.6543, 0.9161], ["H", "2i", 0.0067, 0.456, 0.2881], ["H", "2i", 0.0431, 0.9437, 0.2622], ["H", "2i", 0.133, 0.9285, 0.6158], ["H", "2i", 0.1795, 0.6587, 0.6565], ["H", "2i", 0.1851, 0.8379, 0.8243], ["H", "2i", 0.2107, 0.3056, 0.391], ["H", "2i", 0.2143, 0.0461, 0.3791], ["H", "2i", 0.3216, 0.2219, 0.98], ["H", "2i", 0.3308, 0.3499, 0.1016], ["H", "2i", 0.3691, 0.0266, 0.1236], ["H", "2i", 0.4586, 0.1506, 0.2063], ["Cr", "2i", 0.206, 0.6811, 0.1221], ["Cr", "2i", 0.4197, 0.1769, 0.6498], ["Cr", "2i", 0.4726, 0.5256, 0.2937], ["C", "2i", 0.0205, 0.6552, 0.7018], ["C", "2i", -0.0005, 0.0567, 0.2867], ["C", "2i", 0.0296, 0.8607, 0.8394], ["C", "2i", 0.0849, 0.2589, 0.3865], ["C", "2i", 0.2741, 0.2512, 0.0927], ["C", "2i", 0.3346, 0.1291, 0.1786], ["O", "2i", 0.039, 0.7137, 0.2766], ["O", "2i", 0.1254, 0.5902, 0.027], ["O", "2i", 0.2778, 0.8266, 0.0454], ["O", "2i", 0.2757, 0.5368, 0.4307], ["O", "2i", 0.2929, 0.0955, 0.7899], ["O", "2i", 0.3461, 0.8648, 0.3843], ["O", "2i", 0.3651, 0.3675, 0.6892], ["O", "2i", 0.3666, 0.1421, 0.5152], ["O", "2i", 0.4127, 0.5741, 0.1462], ["O", "2i", 0.4298, 0.6353, 0.7278]], "relaxed_in": "r²SCAN+U+rVV10 (U = 1 eV on Cr)", "starting_structure": "a measured one from the Crystallography Open Database"}, "ground_state": {"method": "r²SCAN+U+rVV10", "program": "our DFT code", "energy_above_hull_meV_per_atom": 403, "magnetic_order": "none"}, "notes_on_the_results": {"notes": ["What a shell has below the lowest energy that is counted, as in the 2s bands of N, O and F, is left out, so its count can be short. That limit may run through a band here, so the marks and centres of N 2p may depend on it.", "The remaining notes are on the crystal's structure and ground state.", "Its volume ends 7% smaller than in the measured structure from which it began. The calculation leaves out thermal and zero-point expansion."]}, "run_times": {"this_property": ["Our DFT code, r²SCAN+U+rVV10 single point with density of states (70 atoms, 36 k-points, 288-point k-mesh for the density of states): 4.2 min on 16 vCPUs (Intel Xeon)."]}}